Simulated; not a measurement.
{"formula": "Tc2O3F2", "space_group": "P-1", "property": "refractive index and optical absorption", "method": {"name": "r²SCAN by independent particles, moved to HSE06's gap, without excitons, local fields, phonons or spin–orbit coupling", "program": "dft", "known_error": "We have no test on magnets, and in our tests on 54 other crystals with direct gaps over 1.2 eV, it missed the refractive index measured below the gap by 3% on average."}, "notes": ["The onsets share the error of HSE06's gap. In our one test on a magnet of a 4d or 5d metal HSE06's gap was about 2 eV wider than the measured one, and in 44 magnetic insulators of 3d metals it missed by 0.7 eV on average.", "The remaining notes are on the crystal's structure and ground state.", "A non-collinear magnetic order, of which none was calculated, may be lower.", "r²SCAN can choose the wrong magnetic order, or give one to a crystal that really has none."], "caution": "Some of these results are doubtful; see the notes after them.", "structure": {"cell": {"a": 4.903, "b": 5.47, "c": 6.702, "alpha": 103.04, "beta": 110.28, "gamma": 91.47}, "sites": [["Tc", "2i", 0.0804, 0.1764, 0.1799], ["Tc", "2i", 0.3925, 0.2896, 0.7944], ["O", "2i", 0.1672, -0.0172, 0.7225], ["O", "2i", 0.2359, 0.8565, 0.1102], ["O", "2i", 0.3721, 0.3633, 0.0866], ["F", "2i", 0.028, 0.4763, 0.7052], ["F", "2i", 0.3994, 0.2519, 0.4837]], "relaxed_in": "r²SCAN", "starting_structure": "a guess, made by putting other elements into another crystal's structure, and relaxing or resizing it with learned potentials"}, "values": {"refractive_index_at_long_wavelengths": 2.66, "electronic_permittivity": 7.08, "refractive_index_at_589_nm": 3.08, "refractive_index_at_589_nm_by_polarisation": {"at 40° from c": 2.55, "at 47° from a": 2.76, "at 42° from b": 3.78}, "birefringence_at_long_wavelengths": 0.792, "birefringence_at_589_nm": 1.233, "abbe_number": null, "onset_of_direct_absorption_at_1_per_μm_eV": 2.39, "onset_above_band_gap_eV": 0.24, "onset_of_direct_absorption_at_10_per_μm_eV": 2.46, "direct_absorption_at_589_nm_per_μm": 0, "efficiency_of_an_ideal_solar_cell_0.5_μm_thick_by_direct_absorption_percent": 13.0}, "ground_state": {"method": "r²SCAN", "program": "dft", "energy_above_hull_meV_per_atom": 19, "magnetic_order": "antiferromagnetic"}, "notes_on_the_results": {"notes": ["Every transition is moved up by 1.33 eV, which makes the least direct gap 2.39 eV, as in HSE06. The band gap in HSE06 is 2.15 eV, and without phonons nothing is absorbed between the two.", "The transition across r²SCAN's least direct gap is weak: its Kane energy 2|p|²/m is 0.07 eV, as a mean over polarisations. No transition at that point up to 3.0 eV higher has a mean Kane energy of 1 eV. But absorption is strong just above that gap, so the transition across the least direct gap doesn't describe the edge.", "The polarisations' onsets lie close together: their spread, from where one reaches 1 per μm to where all do, is 0.04 eV.", "Up to 9 eV, the mean ε₂, smoothed by 0.1 eV, has peaks of 10 at 3.6 eV, 5.4 at 4.9 eV and 4.8 at 5.8 eV.", "The mean index rises by 0.5595 from 656 to 486 nm, for an Abbe number of 3.7, which doesn't count, since the crystal absorbs at or near those wavelengths.", "Sunlight (AM1.5G) offers 11.6 mA/cm² above the band gap of 2.15 eV, of which a film 500 nm thick on a mirror, with no reflection at its front, absorbs 7.7 by direct transitions. With only the radiative loss of a perfect absorber with that gap, a film's efficiency would be 13.0%. That is as uncertain as the absorption near the edge.", "The shift exceeds the gap that it corrects, so the strength of the absorption near the edge is uncertain. Where that absorption is strong, the index is uncertain too, even at long wavelengths. In a magnet one shift for all transitions is crude, and those within an ion's own shell, which colour many such crystals, are missing.", "The remaining notes are on the crystal's structure and ground state.", "Without a U, the gap in r²SCAN of a compound with moments on an open d shell can be several times too narrow."]}, "run_times": {"this_property": ["HSE06 single point with band energies (28 atoms, 24 k-points, bands at 6 k-points, spin-polarised): 1.7 min on 16 vCPUs (Intel Xeon).", "r²SCAN single point with independent-particle optics (28 atoms, 140 k-points, 70-point k-mesh for the optics, 239 bands, k·p interpolation between the k-points, spin-polarised): 2.8 min on 16 vCPUs (Intel Xeon).", "r²SCAN single point with independent-particle optics (28 atoms, 140 k-points, 1 k-point for the optics, 75 empty bands, spin-polarised): 2.1 min on 16 vCPUs (Intel Xeon).", "Together these used 1.7 vCPU-hours."]}}